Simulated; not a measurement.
{"formula": "NaTl3(SeO3)2", "space_group": "P-3m1", "property": "spin–orbit splittings at the band edges", "method": {"name": "r²SCAN with spin–orbit coupling", "program": "dft", "known_error": "In our tests on 11 semiconductors with no atom heavier than tellurium, r²SCAN's split-off energies were typically 5% under the measured ones (in Carrier and Wei, arXiv:cond-mat/0403409), while its gaps are usually too narrow, and its spin splittings have had only one test against measurement (Sakano et al., arXiv:1205.3005)."}, "notes": ["The bands, and so the gap, were made self-consistent with spin–orbit coupling, with no atom moved.", "The crystal has an inversion, which with time reversal keeps every level twofold, so no band's spins are split.", "Coordinates of k are in the reciprocal axes of the conventional cell.", "The remaining notes are on the crystal's structure and ground state.", "The gap in r²SCAN is typically 20 to 30% too narrow, by our tests.", "With spin–orbit coupling a gap in r²SCAN is usually too narrow, so it needn't be nearer the real one than the gap without."], "values": {"r²SCAN_gap_without_the_coupling_eV": 3.4, "r²SCAN_gap_with_the_coupling_eV": 3.2, "valence_top_at": "near k = (0.33, 0.29, 0)", "conduction_bottom_at": "L", "valence_spin_splitting_meV": 0, "valence_spin_splitting_coefficient_α_eV_Å": 0, "conduction_spin_splitting_meV": 0, "conduction_spin_splitting_coefficient_α_eV_Å": 0}, "structure": {"cell": {"a": 6.034, "c": 7.146}, "sites": [["Na", "1a", 0, 0, 0], ["Tl", "1b", 0, 0, 0.5], ["Tl", "2d", "1/3", "2/3", 0.1562], ["Se", "2d", "1/3", "2/3", 0.6955], ["O", "6i", 0.1868, 0.8132, 0.7983]], "relaxed_in": "r²SCAN", "starting_structure": "a calculated one from the Open Quantum Materials Database"}, "ground_state": {"method": "r²SCAN", "program": "dft", "energy_above_hull_meV_per_atom": 18, "magnetic_order": "none"}, "notes_on_the_results": {"notes": ["Without the coupling, neither edge is a threefold level that lies clear of the other bands, so no split-off energy is given."]}, "run_times": {"this_property": ["r²SCAN+SOC single point with band energies (12 atoms, 4×4×4 k-mesh, with a search for the band edges over many further k-points): 11 s on 16 vCPUs (Intel Xeon)."]}}